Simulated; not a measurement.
{"formula": "TlF3", "space_group": "Pnma", "property": "Seebeck coefficient against doping and temperature", "of": {"carriers": "holes"}, "method": {"name": "Boltzmann equation at a constant relaxation time, on HSE06's bands with spin–orbit coupling", "program": "Our DFT code and BoltzTraP2 26.3.1", "known_error": "In our only tests with gaps over 1 eV in r²SCAN, on three oxides and TiCoSb, whose gaps reach 2.2 eV, it fell short of all 14 measured coefficients, typically by a third. Our tests had bands that were fitted to HSE06's levels at fewer k-points."}, "notes": ["Each mass is that of one parabolic band with as many holes and the same conductivity or Seebeck coefficient.", "The values without an axis are for grains of all orientations side by side.", "While one sign of carrier conducts, the coefficient depends on how the relaxation time changes with energy, and not on its length. The second set of values has scattering in proportion to the density of states, which in doped crystals missed measurements by more, nearly always falling short, and sometimes had the wrong sign.", "Doping only moves the Fermi level in the static crystal's bands, which is crude at 10²¹ per cm³. Phonon drag and polarons are left out, and whether the crystal can be so doped or so heated isn't calculated.", "The remaining notes are on the crystal's structure and ground state.", "The gap of a halide in r²SCAN is typically 25 to 35% too narrow, by our tests."], "caution": "Some of these results are doubtful; see the notes after them.", "structure": {"cell": {"a": 5.908, "b": 7.023, "c": 4.828}, "sites": [["Tl", "4c", 0.1296, 0.25, 0.04], ["F", "4c", 0.464, 0.25, 0.8682], ["F", "8d", 0.1627, 0.5675, 0.8405]], "relaxed_in": "r²SCAN", "starting_structure": "a measured one from the Crystallography Open Database"}, "values": {"net_doping_per_cm3": [1e+18, 1e+19, 1e+20, 1e+21], "seebeck_coefficient_microvolt_per_K": {"300 K": [863, 665, 466, 269], "600 K": [910, 711, 513, 314], "900 K": [936, 738, 539, 341]}, "seebeck_coefficient_with_scattering_by_density_of_states_microvolt_per_K": {"300 K": [835, 636, 439, 247], "600 K": [903, 705, 507, 309], "900 K": [933, 734, 536, 338]}, "seebeck_coefficient_by_axis_microvolt_per_K": {"a": {"300 K": [854, 655, 457, 259], "600 K": [896, 697, 499, 300], "900 K": [922, 723, 525, 326]}, "b": {"300 K": [913, 715, 516, 317], "600 K": [940, 741, 543, 343], "900 K": [954, 756, 557, 358]}, "c": {"300 K": [834, 635, 437, 240], "600 K": [892, 693, 495, 296], "900 K": [933, 735, 536, 338]}}, "conductivity_over_relaxation_time_1e18_per_ohm_m_s": {"300 K": [0.002, 0.02, 0.2, 1.9], "600 K": [0.0013, 0.013, 0.13, 1.3], "900 K": [0.001, 0.01, 0.1, 0.99]}, "conductivity_over_relaxation_time_by_axis_1e18_per_ohm_m_s": {"a": {"300 K": [0.0029, 0.029, 0.29, 2.8], "600 K": [0.0018, 0.018, 0.18, 1.7], "900 K": [0.0013, 0.013, 0.13, 1.2]}, "b": {"300 K": [0.0014, 0.014, 0.14, 1.5], "600 K": [0.0014, 0.014, 0.14, 1.4], "900 K": [0.0011, 0.011, 0.11, 1.1]}, "c": {"300 K": [0.0016, 0.016, 0.16, 1.4], "600 K": [0.00088, 0.0087, 0.087, 0.84], "900 K": [0.00062, 0.0062, 0.062, 0.61]}}, "fermi_level_below_the_valence_band_top_eV": {"300 K": [-0.21, -0.15, -0.09, -0.02], "600 K": [-0.46, -0.34, -0.22, -0.1], "900 K": [-0.73, -0.55, -0.37, -0.19]}, "conductivity_mass_in_electron_masses": {"300 K": [14, 14, 14, 15], "600 K": [21, 21, 21, 21], "900 K": [28, 28, 28, 28]}, "seebeck_mass_in_electron_masses": {"300 K": [17, 17, 17, 17], "600 K": [13, 13, 13, 12], "900 K": [10, 10, 10, 10]}, "highest_power_factor_over_relaxation_time_1e10_W_per_m_K2_s": {"300 K": 14, "600 K": 13, "900 K": 11}, "doping_at_that_power_factor_per_cm3": {"300 K": 1e+21, "600 K": 1e+21, "900 K": 1e+21}, "seebeck_coefficient_at_that_power_factor_microvolt_per_K": {"300 K": 269, "600 K": 314, "900 K": 341}, "gap_of_these_bands_eV": 3.29}, "ground_state": {"method": "r²SCAN", "program": "our DFT code", "energy_above_hull_meV_per_atom": 0, "magnetic_order": "none"}, "notes_on_the_results": {"notes": ["The holes are so heavy that they may hop rather than move in bands, which the calculation assumes.", "HSE06's levels were calculated at every k-point. A rough fit to them, from r²SCAN's bands, served only to choose the first of those k-points.", "The bands have a gap of 3.29 eV, against a gap of 2.00 eV in r²SCAN with spin–orbit coupling.", "Within 0.3 eV of their top, the valence bands have maxima at a point near k = (0, 0.5, 0.24) (2 valleys, shared by 2 bands), at the zone-boundary point k = (0.5, 0, 0) (one valley, 0.04 eV lower), at a point near k = (0, 0, 0.3) (2 valleys, 0.08 eV lower), at the zone-boundary point k = (0, 0, 0.5) (one valley, 0.10 eV lower) and further off at other points. Here k is in the reciprocal axes of the conventional cell. Valleys with a barrier of under 15 meV between them count as one. Where two bands cross, the interpolation can make the crossing look like a valley.", "The sums count the calculated bands' states within 1.2 eV of the band edges, with BoltzTraP2's limit on the Fermi function's argument (fd._FD_XMAX) set to 60. For the second set, our script finds the mean squared velocity at each energy in bins of 0.005 meV, on up to eight randomly shifted k-meshes.", "BoltzTraP2 interpolated the bands from 103 k-points that symmetry leaves distinct, and misses further points near the edges by about 2 meV. As a check, the sums were repeated with those further points in the interpolation, with other random shifts. That changes the given tables of Seebeck coefficients and conductivities by 3% or less, with a coefficient's size taken as at least 86 μV/K and at most 500.", "The highest power factor is sought among the dopings of 10¹⁷ to 10²¹ per cm³ that give the coefficient the carriers' own sign, and leave the Fermi level within 0.5 eV of the gap. At 300, 600 and 900 K it is still rising at one of those limits.", "The remaining notes are on the crystal's structure and ground state.", "Only estimates put some other structures of this formula higher, so one may still be lower. They rest partly on a stored DFT result in VASP's r²SCAN, shifted by a fit to the scale of our DFT code's r²SCAN, and partly on a structure that a learned potential relaxed, and DFT didn't."]}, "run_times": {"this_property": ["Our DFT code, r²SCAN+SOC single point with band energies, 5 runs (16 atoms, 48 k-points): from 10 s (bands at 45 k-points) to 29 s (bands at 100 k-points) on 16 vCPUs (AMD EPYC), summing to 80 s.", "Gaussian-process model of a hybrid's correction to the bands, 4 runs: 1 to 2 s each on 4 vCPUs (AMD EPYC), summing to 6 s.", "Our DFT code, HSE06+SOC single point with band energies, 3 runs (16 atoms, 24 k-points, light settings): from 53 s (bands at 12 k-points) to 89 s (bands at 18 k-points) on 16 vCPUs (AMD EPYC), summing to 3.6 min.", "Our DFT code, HSE06+SOC single point with band energies, 3 runs (16 atoms, 24 k-points, light settings): from 99 s (bands at 4 k-points) to 18 min (bands at 72 k-points) on 16 vCPUs (Intel Xeon), summing to 26 min.", "BoltzTraP2, band interpolation and Boltzmann transport, 2 runs (16 atoms, 21 bands): 33 s (139 irreducible k-points) and 41 s (103 irreducible k-points) on 4 vCPUs (Intel Xeon).", "BoltzTraP2, band interpolation and search for valleys (16 atoms, 21 bands, 103 irreducible k-points): 5 s on 4 vCPUs (Intel Xeon).", "Together these used 8.3 vCPU-hours."]}}